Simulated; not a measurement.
{"formula": "Ti3Nb2Ge3", "space_group": "P6_3/mcm", "property": "Bader charges", "method": {"name": "r²SCAN, with Bader's analysis of the density", "program": "our DFT code", "known_error": "In our tests on over 100 crystals, our DFT code's and VASP's mean charges of an element differed by 0.01 e in the median, and by about 0.3 e at most, in perchlorates, where our DFT code's match a calculation with all the electrons."}, "notes": ["A Bader charge is not an oxidation state: in a salt it's usually smaller, and in an alloy it also counts how the atoms share the space.", "Our own script averages the atoms' charges, and gives any maximum of the density on a bond between two like atoms of a non-metal or metalloid to those atoms.", "Electrons between the atoms, as in an electride, count as an atom's unless the density has a maximum there."], "structure": {"cell": {"a": 7.64, "c": 5.302}, "sites": [["Ti", "6g", 0.2605, 0, 0.25], ["Nb", "4d", "1/3", "2/3", 0], ["Ge", "6g", 0.6198, 0, 0.25]], "relaxed_in": "r²SCAN", "starting_structure": "a calculated one, made by putting other elements into a structure from the Materials Project or the Crystallography Open Database and relaxing it with the learned potential PET-OMat"}, "values": {"mean_charges_e": {"Ti": 1.2, "Nb": 0.65, "Ge": -1.64}, "mean_basin_volumes_Å3": {"Ti": 12.7, "Nb": 15.1, "Ge": 22.0}}, "ground_state": {"method": "r²SCAN", "program": "our DFT code", "energy_above_hull_meV_per_atom": 47, "magnetic_order": "none"}, "run_times": {"this_property": ["Our DFT code, r²SCAN single point with Bader charges (16 atoms, 490 k-points): 54 s on 4 vCPUs (AMD EPYC)."]}}